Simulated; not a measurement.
{"formula": "RuGa2", "space_group": "Fddd", "property": "elastic stiffness", "method": {"name": "r²SCAN, from the stresses under strains of about 1% with the atoms relaxed, at 0 K", "program": "dft", "known_error": "In our tests of r²SCAN on semiconductors and insulators without moments, the bulk modulus was typically 6% from the measured one (167 crystals), and the shear modulus 4%, mostly too high (57)."}, "notes": ["The constants are the independent ones, in Voigt's notation, with x along a and y in the plane of a and b.", "The first three moduli are a polycrystal's, as Hill's means of Reuss's and Voigt's bounds, and they give the sound speeds and the Debye temperature. The hydrostatic bulk modulus is a single crystal's, in the limit of zero pressure. The minimum conductivity is Cahill's estimate of what vibrations alone would carry in the same solid fully disordered, at high temperature, and isn't the crystal's.", "An elastically stable crystal can still have unstable vibrations.", "The remaining notes are on the crystal's structure and ground state.", "In an intermetallic compound, boride, carbide or silicide of a transition metal, the gap in r²SCAN can be too wide as well as too narrow."], "values": {"bulk_modulus_GPa": 180, "shear_modulus_GPa": 100, "young_modulus_GPa": 254, "poisson_ratio": 0.26, "elastically_stable": true, "elastic_constants_GPa": {"C11": 322, "C12": 82.5, "C13": 131, "C22": 281, "C23": 113, "C33": 387, "C44": 73.6, "C55": 123, "C66": 93.9}, "density_g_per_cm3": 9.51, "hydrostatic_bulk_modulus_GPa": 177, "bulk_modulus_bounds_GPa": [177, 183], "shear_modulus_bounds_GPa": [98.5, 102], "universal_anisotropy_index": 0.23, "bulk_over_shear_modulus": 1.79, "young_moduli_along_x_y_z_GPa": [269, 241, 309], "linear_compressibilities_along_x_y_z_per_TPa": [1.99, 2.5, 1.18], "longitudinal_sound_speed_km_per_s": 5.74, "transverse_sound_speed_km_per_s": 3.25, "mean_sound_speed_km_per_s": 3.61, "debye_temperature_K": 446, "minimum_lattice_thermal_conductivity_W_per_m_K": 1.2}, "measured": ["Measured: Debye temperature 450 K (orthorhombic TiSi2 type, ceramic, from elastic constants, ultrasonic pulse echo)."], "structure": {"origin_choice": 2, "cell": {"a": 4.726, "b": 8.186, "c": 8.682}, "sites": [["Ru", "8a", 0.125, 0.125, 0.125], ["Ga", "16f", 0.125, 0.4556, 0.125]], "relaxed_in": "r²SCAN", "starting_structure": "a calculated one from the Materials Project"}, "ground_state": {"method": "r²SCAN", "program": "dft", "energy_above_hull_meV_per_atom": 0, "magnetic_order": "none"}, "run_times": {"this_property": ["r²SCAN relaxation in a fixed cell for the elastic constants, 6 runs (6 atoms, 14×14×14 k-mesh): from 61 s (4 steps) to 87 s (5 steps) on 16 vCPUs (AMD EPYC), summing to 7.3 min."]}}